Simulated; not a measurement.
{"formula": "Cu5AlSi2", "space_group": "Pbam", "property": "optical response and colour of a metal", "method": {"name": "r²SCAN", "program": "dft", "known_error": "In our tests on 21 metals, its reflectance near 633 nm missed the measured one by 4 percentage points in the median, but by 19 to 28 in copper, TiN and AuAl₂, and in an earlier test by 38 in VN."}, "notes": ["The spectrum is that of independent particles, without local fields or spin–orbit coupling. The free electrons' damping isn't calculated, but taken as 0.1 eV. The transitions between bands are smeared by 0.1 eV, and their lifetimes, which would smooth peaks and dips, are left out.", "A reflectance is a flat surface's at normal incidence, and the colour is that of its mirror reflection in daylight. They and ε are means over polarisations. The film is free-standing and has that mean ε, and the sunlight is AM1.5G. The sphere is far smaller than the wavelength, and a value for a range is a mean over photon energy. The dip is the lowest clear local minimum from 390 to 750 nm, and its place is only rough.", "r²SCAN puts the filled d bands of Cu too high, so any transitions from them begin too low, in a true metal by some tenths of an eV.", "The lowest plasmon is taken as the first energy at which ε₁ rises through zero with an ε₂ under 2, or under 5 if that zero is sharp. The strongest peak of energy loss can lie far higher. Over 8 eV ε₁ often grazes zero, so the plasmon can be many eV wide, and another zero could have counted. Its energy hasn't been tested against measurement."], "structure": {"cell": {"a": 5.177, "b": 10.293, "c": 3.656}, "sites": [["Cu", "2a", 0, 0, 0], ["Cu", "4g", 0.0024, 0.2505, 0], ["Cu", "4h", 0.247, 0.6244, 0.5], ["Al", "2c", 0, 0.5, 0], ["Si", "4h", 0.2362, 0.8692, 0.5]], "relaxed_in": "r²SCAN", "starting_structure": "a calculated one from the Alexandria database"}, "values": {"unscreened_plasma_energy_of_free_electrons_eV": 6.71, "least_unscreened_plasma_energy_over_polarisations_eV": 6.58, "polarisation_of_plasmon_and_onset": "none, as they are those of the mean ε", "lowest_plasmon_eV": 17.92, "interband_onset_eV": null, "reflectance_percent": {"450 nm": 52, "550 nm": 67, "633 nm": 74, "650 nm": 75}, "permittivity_at_633_nm": {"ε1": -16, "ε2": 15}, "dip_in_reflectance": {"wavelength_nm": 400, "reflectance_percent": 46}, "interband_ε2": {"0.5 eV": 70, "0.75 eV": 61, "1 eV": 49, "1.25 eV": 36, "1.5 eV": 26, "2 eV": 14, "3 eV": 11, "5 eV": 7.8}, "plasmonic_quality_−ε1/ε2_at_633_nm": 1.1, "colour_CIELAB": {"L*": 86, "a*": 0, "b*": 13, "C*": 13}, "sunlight_absorbed_by_an_opaque_piece_percent": 27, "daylight_through_a_10_nm_film_percent": 29, "width_of_hyperbolic_range_eV": 0.0, "absorption_of_a_small_sphere_in_water_um2_per_um3": {"400 to 700 nm": 19, "700 to 1350 nm": 2.6}, "mean_interband_ε2_from_800_to_2500_nm": 46}, "ground_state": {"method": "r²SCAN", "program": "dft", "energy_above_hull_meV_per_atom": 91, "magnetic_order": "none"}, "notes_on_the_results": {"notes": ["The free electrons' plasma energy is 6.71 eV (6.8 along a, 6.6 along b and 6.8 along c). With the transitions between bands, the lowest plasmon lies at 17.92 eV, where the mean ε₁ rises through zero and ε₂, with the free electrons' part, is 0.51.", "Up to 8 eV, the mean ε₂ of the transitions between bands has a local peak of 14 at 3.5 eV. It is already over 1 at 0.3 eV, the lowest energy that is looked at, so no onset is given. A clear window, in which it stays under 1 just above the plasmon, is looked for only where the plasmon lies under 5 eV.", "At 633 nm, depending on the polarisation, it reflects 72% along a, 75% along b and 76% along c, a contrast of 4 points.", "The absorption of a small sphere of it in water has no strong, clear peak between 0.5 and 5 eV, but rises to 65 μm² per μm³ by 5 eV. The sphere's plasmon needs ε₁ near −3.5 and a small ε₂.", "From 3.05 eV to 3.22 eV, ε₁ is negative for one polarisation and positive for another. But to count as hyperbolic it has to be larger in size than ε₂ in both, and no such range is 0.05 eV wide. Within that stretch it comes nearest at 3.12 eV, where ε is −0.83 + 12i along a, 0.27 + 12i along b and −1.9 + 11i along c."]}, "run_times": {"this_property": ["r²SCAN single point with independent-particle optics (16 atoms, 288 k-points, 144-point k-mesh for the optics, 171 bands, k·p interpolation between the k-points): 5.0 min on 4 vCPUs (Intel Xeon)."]}}